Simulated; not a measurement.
{"material": "amorphous Hf₂Si₂O₅N₂", "defect": "Se in place of Si", "method": "These results are calculated by density functional theory, in the hybrid HSE06 unless a key names another functional. The film is modelled by 6 periodic cells, with no surface, which were chosen from 12 for a low energy, a wide gap and few dangling bonds. First the learned potential PET-MAD-S 1.6 quenched them from the melt at about 70 K/ps, with springs to keep hot anions from pairing. r²SCAN then aged each by keeping whichever of over 100 local disturbances lowered it, and r²SCAN+rVV10 relaxed it to zero stress. Plain r²SCAN then relaxed its atoms once more. Each site is a random Si atom of a cell. The film only relaxes about the defect, and isn't melted or annealed with it, so an impurity that was there during growth may be bonded otherwise. Our plane-wave PAW DFT code relaxed each charge at fixed volume and spin, first in r²SCAN (500 eV) from distorted starts and from the neighbouring charges' structures, and then in HSE06 (450 eV) from the best of those, at Γ. Spin–orbit coupling and zero-point motion are left out. Charged cells have Kumagai and Oba's correction, and vertical levels that of Gake et al., both in our own code, with the film's dielectric constants from perturbation theory in r²SCAN, at Γ in one to three of its cells.", "known_error": "In our tests, mostly on vacancies, H and main-group guests in oxides and nitrides, a site's thermodynamic level in HSE06 moved by 0.05 eV in VASP at the same structures (root mean square), by 0.2 in a cell four times as large, and by 0.2 with 60% more starts, which moved a mean of six sites by 0.1. Most hardly moved, and a few by 1 eV or more. Those starts moved HSE06's vertical levels by 0.4 eV, and formation energies in both HSE06 and r²SCAN by 0.2, apart from two sites in Si₃N₄. Where we compared them, HSE06's gaps of such cells lay from about 1.5 eV under measured ones (SiO₂ and AlN) to about 1 over (Nb₂O₅), so whether a level near an edge is in a real film's gap isn't settled.", "check_against_measurements": "We found no measured level of an identified defect in an amorphous nitride. In HSE06, eleven vertical levels in amorphous oxides were 0.9 eV from measured absorption, photoemission and detrapping energies (root mean square), which misses our bar of 0.6, though an absorption also has the attraction that these leave out. The error in a change was 1.2 eV, against 2.1 for predicting none. HSE06's thermodynamic levels in two silicate glasses failed against redox potentials in melts: under 80% of pairs were in order, and changes were worse than predicting none. A melt compensates each charge and these cells don't, and the errors follow the defect's charge, by about 1 eV for each unit.", "definitions": "A level is the Fermi level at which two relaxed charges are equal in energy, whatever barrier lies between them. A vertical level keeps the atoms of its first charge, and has no attraction between electron and hole. Each method's edges are its own highest filled and lowest empty levels of the same cell with nothing added. They can be tail states, and they and the film's own traps can lie on the miscoordinated atoms that a fast quench leaves. U is the level at which a charge gains an electron less that at which it loses one. It is given only at sites where every carrier is on or beside the defect, and the spin on the Se changes in both steps with no bond between anions made or broken, so its mean needn't be the difference of the mean levels. A carrier counts as spread if under about half of it lies in a sphere of 15 atoms' volume. So small a cell can't hold a shallow, hydrogen-like state. A state with no unpaired electron is spin-restricted. Each method has its own state of each charge, which is the lowest that it found, except that one with a spread carrier has to be 0.7 eV lower to count, and one with a carrier trapped elsewhere 0.5 eV. Charges that weren't tried can be lower, as the film itself can trap further carriers. A bond is any contact within 0.45 Å of the covalent radii's sum that no third atom bridges at over 80°. Formation energies have the Fermi level at the method's own valence edge, and exchange atoms with trigonal Se and Si. They leave out what the glass itself gained, where undoing the defect shows a gain. If the Se held all the change, its formal valence would be the charge plus 4. An atom's spin or share is that in its Voronoi cell.", "charges_tried": ["+2", "+1", "0", "−1"], "site": "2 of 6", "place_angstrom": [8.71, 6.62, 7.13], "bonds_of_the_Si_that_was_there_in_r2scan": "O at 1.62, O at 1.65, O at 1.65, N at 1.70 Å", "the_host_cells_atoms_by_number_of_bonds_in_r2scan": {"Hf": {"5": 5, "6": 8, "7": 7}, "N": {"3": 13, "4": 7}, "O": {"2": 19, "3": 27, "4": 4}, "Si": {"4": 20}}, "structure_before_relaxing_made_from_the_r2scan_host": {"lattice_angstrom": [[11.455, 0.449, -0.121], [0.453, 11.034, -0.232], [-0.119, -0.224, 11.105]], "positions_angstrom": {"Hf1": [3.42, 9.98, 8.93], "Hf2": [8.61, 2.33, 2.65], "Hf3": [7.91, 3.06, 6.14], "Hf4": [0.25, 1.92, 4.17], "Hf5": [-0.2, 7.0, 1.95], "Hf6": [10.84, 3.93, 0.81], "Hf7": [9.55, 0.52, 7.88], "Hf8": [0.76, 9.98, 2.59], "Hf9": [3.11, 8.39, 0.63], "Hf10": [9.37, 10.28, 3.95], "Hf11": [5.69, 11.09, 10.83], "Hf12": [2.98, 0.39, 5.94], "Hf13": [1.41, 6.32, 4.52], "Hf14": [5.5, 1.24, 3.21], "Hf15": [6.29, 0.53, 7.94], "Hf16": [3.27, 5.1, 10.76], "Hf17": [2.29, 0.94, 0.86], "Hf18": [9.76, 4.88, 4.41], "Hf19": [0.36, 7.86, 10.0], "Hf20": [6.05, 4.34, 3.21], "N21": [8.46, 10.96, 8.68], "N22": [3.08, 7.4, 5.21], "N23": [2.16, 9.98, 4.39], "N24": [2.19, 0.65, 9.81], "N25": [6.29, 5.25, 1.44], "N26": [8.78, 5.88, 8.66], "N27": [7.44, 10.06, -0.13], "N28": [10.71, 1.06, 9.57], "N29": [4.09, 0.1, 4.29], "N30": [2.78, 10.25, 1.85], "N31": [2.93, 9.82, 6.92], "N32": [2.13, 4.4, 4.07], "N33": [8.01, 3.86, 4.06], "N34": [10.63, 3.36, 5.56], "N35": [4.58, 7.02, 0.16], "N36": [9.26, 3.08, 7.87], "N37": [-0.98, 0.41, 3.71], "N38": [7.49, 3.8, 10.07], "N39": [7.73, 6.61, -0.03], "N40": [6.3, 3.1, 7.65], "O41": [0.54, 2.04, 8.01], "O42": [11.2, 4.92, 7.79], "O43": [0.82, 2.33, 11.0], "O44": [6.53, 8.11, 1.75], "O45": [3.91, 3.89, 6.26], "O46": [6.66, 2.59, 2.12], "O47": [4.42, 1.39, 6.95], "O48": [11.1, 9.52, 8.19], "O49": [9.49, 1.88, 0.83], "O50": [5.96, 2.63, 5.14], "O51": [1.79, 2.24, 2.57], "O52": [4.78, 4.09, 9.86], "O53": [4.21, 9.72, 10.9], "O54": [8.69, 5.34, 6.08], "O55": [2.98, 4.32, 1.33], "O56": [10.85, 6.48, 3.82], "O57": [11.58, 5.56, 1.39], "O58": [7.63, 0.85, 3.7], "O59": [8.05, 1.13, 6.52], "O60": [10.55, 3.53, 2.95], "O61": [0.82, 8.05, 5.99], "O62": [8.17, 8.98, 4.8], "O63": [8.71, 8.35, 9.28], "O64": [10.08, 4.25, 10.18], "O65": [1.64, 4.99, 6.46], "O66": [6.53, 10.06, 6.5], "O67": [4.14, 8.42, 3.0], "O68": [2.09, 8.86, 9.95], "O69": [10.26, 7.17, 10.86], "O70": [8.84, 4.33, 1.4], "O71": [5.84, 1.65, 9.82], "O72": [10.96, 9.1, 3.27], "O73": [1.96, 2.2, 5.59], "O74": [1.64, 7.04, 2.75], "O75": [5.02, 5.92, 3.86], "O76": [0.81, 6.73, 8.41], "O77": [0.7, 11.24, 0.86], "O78": [10.0, 7.54, 6.67], "O79": [10.16, 10.33, -0.39], "O80": [4.31, 3.11, 3.25], "O81": [2.22, 4.58, 9.08], "O82": [7.4, 7.52, 6.89], "O83": [6.23, 10.66, 1.88], "O84": [4.2, 1.37, 1.28], "O85": [5.68, 8.14, 5.05], "O86": [5.38, 10.52, 8.83], "O87": [10.32, 10.22, 5.98], "O88": [8.74, 9.53, 2.18], "O89": [1.95, 6.81, -0.15], "O90": [0.68, 8.61, 1.0], "Si91": [4.51, 7.39, 4.28], "Si92": [2.3, 8.82, 5.71], "Si93": [6.16, 6.86, 0.78], "Si94": [6.97, 8.68, 5.82], "Si95": [10.39, 0.79, 0.0], "Si96": [8.6, 9.83, 9.92], "Si97": [8.82, 6.91, 10.03], "Si98": [7.32, 9.5, 1.47], "Si99": [8.88, 4.2, 9.13], "Si100": [0.72, 1.46, 9.56], "Si101": [10.81, 3.46, 7.26], "Si102": [5.08, 2.83, 6.51], "Si103": [3.57, 9.97, 3.29], "Si104": [2.44, 3.81, 5.62], "Si105": [7.65, 4.93, 0.45], "Si106": [1.17, 5.21, 8.08], "Si107": [10.91, 8.87, 6.72], "Si108": [6.04, 3.24, 9.4], "Si109": [2.82, 3.57, 2.73], "Se110": [8.71, 6.62, 7.13]}}, "gap_in_hse06_ev": 4.17, "gap_in_r2scan_ev": 3.25, "levels": [{"charges": "+2/+1", "above_valence_edge_in_hse06_ev": 0.72, "below_conduction_edge_in_hse06_ev": 3.45, "above_valence_edge_in_r2scan_ev": -0.14}, {"charges": "+1/0", "above_valence_edge_in_hse06_ev": 0.58, "below_conduction_edge_in_hse06_ev": 3.59, "above_valence_edge_in_r2scan_ev": 0.07}, {"charges": "0/−1", "above_valence_edge_in_hse06_ev": 1.8, "below_conduction_edge_in_hse06_ev": 2.38, "above_valence_edge_in_r2scan_ev": 1.02}, {"charges": "+2/0", "above_valence_edge_in_hse06_ev": 0.65, "below_conduction_edge_in_hse06_ev": 3.52, "above_valence_edge_in_r2scan_ev": -0.03}], "vertical_levels": [{"from_charge": "+2", "to_charge": "+1", "above_valence_edge_in_hse06_ev": 3.37, "below_conduction_edge_in_hse06_ev": 0.81}, {"from_charge": "+1", "to_charge": "0", "above_valence_edge_in_hse06_ev": 2.21, "below_conduction_edge_in_hse06_ev": 1.96}], "states_in_hse06": [{"charge": "+2", "unpaired_electrons": 0, "lowest_of_the_charges_tried_at_fermi_levels": "below 0.65 eV", "formation_energy_in_r2scan_ev": 7.9, "correction_included_in_hse06_ev": 0.82, "bonds_of_the_added_Se": "O at 1.64, O at 1.65, O at 1.67, N at 1.68 Å", "other_minima": [{"uncorrected_energy_over_this_in_hse06_ev": 0.31, "unpaired_electrons": 2, "carriers": "some trapped elsewhere in the film"}, {"uncorrected_energy_over_this_in_hse06_ev": 0.5, "unpaired_electrons": 0}], "unpaired_electrons_tried_in_either_method": [0, 2], "starts": {"HSE06": 5, "r²SCAN": 22}, "largest_force_ev_per_angstrom": 0.017, "relaxed_positions_of_atoms_that_moved_over_0.15_angstrom": {"O54": [8.58, 5.54, 6.03], "O82": [7.39, 7.68, 7.06], "O85": [5.8, 7.96, 5.08]}}, {"charge": "+1", "unpaired_electrons": 1, "carriers": "on or beside the defect", "formation_energy_in_r2scan_ev": 7.77, "correction_included_in_hse06_ev": 0.26, "bonds_of_the_added_Se": "N at 1.77, N at 1.85 Å", "new_bonds_between_anions": ["N33–O54 at 1.51 Å"], "atoms_with_most_spin": [{"atom": "Se110", "spin": 0.51}, {"atom": "N26", "spin": 0.3, "from_the_added_atom_angstrom": 1.8, "bonds": "Se at 1.77, Si at 1.82, Si at 1.83 Å"}], "other_minima": [{"uncorrected_energy_over_this_in_hse06_ev": 0.23, "unpaired_electrons": 1}], "unpaired_electrons_tried_in_either_method": [1], "starts": {"HSE06": 2, "r²SCAN": 21}, "largest_force_ev_per_angstrom": 0.011, "relaxed_positions_of_atoms_that_moved_over_0.15_angstrom": {"Hf2": [8.9, 2.4, 2.45], "Hf3": [8.36, 2.9, 5.79], "Hf5": [-0.08, 7.11, 2.27], "Hf6": [10.9, 4.19, 0.72], "Hf10": [9.49, 10.53, 3.97], "Hf13": [1.5, 6.3, 4.77], "Hf14": [5.92, 1.16, 3.62], "Hf15": [6.32, 0.15, 7.84], "Hf18": [9.22, 6.53, 5.03], "Hf20": [6.05, 4.44, 3.34], "N23": [2.22, 10.12, 4.36], "N25": [6.38, 5.31, 1.56], "N26": [8.17, 5.53, 8.52], "N33": [8.08, 4.74, 4.32], "N34": [10.51, 3.07, 5.62], "N38": [7.4, 3.59, 10.25], "N40": [6.18, 3.7, 7.86], "O46": [6.85, 2.66, 2.48], "O47": [4.78, 1.45, 6.85], "O49": [9.14, 1.41, 0.79], "O50": [6.21, 2.93, 5.22], "O51": [1.92, 2.22, 2.67], "O52": [4.69, 3.97, 10.14], "O54": [8.05, 4.98, 5.81], "O55": [2.93, 4.35, 1.47], "O56": [10.91, 6.57, 4.01], "O57": [11.43, 5.91, 1.15], "O58": [8.18, 1.48, 4.17], "O59": [7.76, 1.18, 6.76], "O60": [10.72, 3.42, 2.64], "O61": [0.84, 8.2, 5.96], "O62": [7.28, 10.52, 4.36], "O63": [8.25, 8.23, 9.09], "O64": [9.93, 4.27, 10.09], "O66": [6.97, 9.47, 6.69], "O69": [10.16, 7.01, 10.15], "O71": [5.79, 1.56, 9.55], "O72": [10.98, 9.25, 3.36], "O74": [1.69, 6.99, 2.96], "O78": [10.07, 7.5, 6.52], "O79": [10.17, 10.06, -0.54], "O81": [2.1, 4.53, 9.23], "O82": [8.28, 8.2, 4.62], "O83": [6.32, 10.92, 1.85], "O84": [4.13, 1.52, 0.86], "O85": [5.68, 8.28, 4.87], "O86": [5.28, 10.42, 8.73], "O87": [10.14, 10.21, 5.97], "O88": [8.73, 9.85, 2.25], "Si92": [2.32, 8.96, 5.67], "Si94": [7.01, 9.1, 5.14], "Si95": [10.26, 0.59, -0.04], "Si96": [8.52, 9.65, 9.86], "Si97": [8.62, 6.81, 9.76], "Si98": [7.34, 9.66, 1.48], "Si99": [8.69, 3.91, 9.15], "Si102": [5.28, 2.99, 6.55], "Si103": [3.59, 10.11, 3.24], "Si108": [5.91, 3.16, 9.57], "Si109": [2.92, 3.54, 2.85], "Se110": [6.51, 5.52, 7.91]}}, {"charge": "0", "unpaired_electrons": 0, "carriers": "on or beside the defect", "lowest_of_the_charges_tried_at_fermi_levels": "above 0.65 eV and below 1.80 eV", "formation_energy_in_r2scan_ev": 7.83, "bonds_of_the_added_Se": "O at 1.72, O at 1.72, N at 1.76 Å", "other_minima": [{"uncorrected_energy_over_this_in_hse06_ev": 0.65, "unpaired_electrons": 0, "carriers": "some trapped elsewhere in the film"}], "unpaired_electrons_tried_in_either_method": [0, 2], "starts": {"HSE06": 2, "r²SCAN": 40}, "largest_force_ev_per_angstrom": 0.036, "relaxed_positions_of_atoms_that_moved_over_0.15_angstrom": {"Hf3": [8.02, 2.93, 6.06], "Hf4": [0.19, 2.13, 4.15], "Hf7": [9.6, 0.11, 7.8], "Hf15": [6.16, 0.5, 8.06], "Hf18": [9.66, 5.38, 4.86], "N27": [7.4, 10.21, -0.08], "N28": [10.72, 0.85, 9.47], "N33": [8.1, 4.01, 4.13], "N34": [10.57, 3.65, 5.6], "N36": [9.19, 3.22, 7.85], "N40": [6.31, 2.86, 7.67], "O42": [11.28, 4.87, 7.97], "O43": [0.63, 2.28, 10.92], "O48": [10.86, 9.12, 8.05], "O50": [6.02, 2.48, 5.18], "O54": [7.9, 5.34, 6.2], "O56": [10.9, 6.4, 3.65], "O57": [11.65, 5.59, 1.23], "O59": [8.63, 1.07, 6.28], "O62": [7.96, 9.03, 4.52], "O63": [8.46, 8.35, 9.4], "O64": [9.92, 4.48, 10.2], "O66": [6.6, 10.25, 6.37], "O67": [4.37, 8.51, 3.26], "O75": [5.12, 5.97, 3.96], "O78": [10.23, 6.98, 6.12], "O82": [7.83, 7.91, 6.91], "O85": [5.69, 7.94, 5.51], "O87": [10.14, 9.79, 5.89], "O88": [8.76, 9.69, 2.16], "Si91": [4.58, 7.39, 4.47], "Si94": [7.0, 8.83, 5.76], "Si107": [10.81, 8.43, 6.53], "Se110": [7.38, 6.36, 7.48]}}, {"charge": "−1", "unpaired_electrons": 1, "carriers": "on or beside the defect", "lowest_of_the_charges_tried_at_fermi_levels": "above 1.80 eV", "formation_energy_in_r2scan_ev": 8.85, "correction_included_in_hse06_ev": -0.11, "bonds_of_the_added_Se": "O at 1.72, N at 1.73 Å", "atoms_with_most_spin": [{"atom": "Se110", "spin": 0.56}, {"atom": "N26", "spin": 0.26, "from_the_added_atom_angstrom": 1.7, "bonds": "Se at 1.73, Si at 1.77, Si at 1.81 Å"}], "unpaired_electrons_tried_in_either_method": [1], "starts": {"HSE06": 1, "r²SCAN": 28}, "largest_force_ev_per_angstrom": 0.036, "relaxed_positions_of_atoms_that_moved_over_0.15_angstrom": {"Hf2": [8.72, 2.78, 2.68], "Hf3": [8.14, 3.01, 5.97], "Hf4": [0.19, 2.04, 4.23], "Hf10": [9.5, 10.57, 3.91], "Hf14": [5.92, 1.12, 3.6], "Hf15": [6.39, 0.42, 7.88], "Hf18": [9.05, 6.29, 4.79], "N26": [8.74, 5.8, 8.79], "N33": [8.08, 4.37, 4.07], "N34": [10.38, 3.06, 5.62], "N37": [-0.8, 0.38, 3.75], "O46": [6.71, 2.61, 2.34], "O47": [4.59, 1.3, 6.76], "O48": [10.98, 9.39, 8.05], "O50": [6.1, 2.73, 5.15], "O53": [4.25, 9.63, 10.76], "O54": [7.96, 5.3, 6.36], "O57": [11.71, 5.63, 1.29], "O58": [8.1, 1.44, 4.09], "O60": [10.67, 3.52, 2.81], "O62": [7.25, 10.42, 4.31], "O66": [7.01, 9.66, 6.73], "O70": [8.89, 4.45, 1.31], "O72": [10.9, 9.18, 3.14], "O75": [5.12, 6.05, 3.97], "O78": [10.06, 7.32, 6.29], "O82": [7.98, 7.94, 4.7], "O83": [6.24, 10.89, 1.81], "O84": [4.11, 1.52, 0.86], "O85": [5.49, 8.41, 5.14], "O87": [10.09, 10.04, 5.87], "O88": [8.67, 9.87, 2.23], "Si94": [6.94, 9.1, 5.23], "Si98": [7.29, 9.66, 1.48], "Si99": [8.87, 4.04, 9.21], "Si107": [10.8, 8.71, 6.57], "Se110": [7.54, 6.35, 7.66]}}]}